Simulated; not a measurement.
{"formula": "YGa2", "space_group": "I4_1/amd", "property": "optical response and colour of a metal", "method": {"name": "r²SCAN", "program": "dft", "known_error": "In our tests on 21 metals, its reflectance near 633 nm missed the measured one by 4 percentage points in the median, but by 19 to 28 in copper, TiN and AuAl₂, and in an earlier test by 38 in VN."}, "notes": ["The spectrum is that of independent particles, without local fields or spin–orbit coupling. The free electrons' damping isn't calculated, but taken as 0.1 eV. The transitions between bands are smeared by 0.1 eV, and their lifetimes, which would smooth peaks and dips, are left out.", "A reflectance is a flat surface's at normal incidence, and the colour is that of its mirror reflection in daylight. They and ε are means over polarisations. The film is free-standing and has that mean ε, and the sunlight is AM1.5G. The sphere is far smaller than the wavelength, and a value for a range is a mean over photon energy. The dip is the lowest clear local minimum from 390 to 750 nm, and its place is only rough.", "The lowest plasmon is taken as the first energy at which ε₁ rises through zero with an ε₂ under 2, or under 5 if that zero is sharp. The strongest peak of energy loss can lie far higher. Over 8 eV ε₁ often grazes zero, so the plasmon can be many eV wide, and another zero could have counted. Its energy hasn't been tested against measurement."], "caution": "The crystal's structure or ground state is in some doubt; see the notes after the results.", "values": {"unscreened_plasma_energy_of_free_electrons_eV": 4.72, "least_unscreened_plasma_energy_over_polarisations_eV": 4.6, "polarisation_of_plasmon_and_onset": "none, as they are those of the mean ε", "lowest_plasmon_eV": 14.11, "interband_onset_eV": null, "reflectance_percent": {"450 nm": 42, "550 nm": 41, "633 nm": 42, "650 nm": 43}, "permittivity_at_633_nm": {"ε1": 4.8, "ε2": 13}, "dip_in_reflectance": {"wavelength_nm": 580, "reflectance_percent": 40}, "interband_ε2": {"0.5 eV": 25, "0.75 eV": 16, "1 eV": 14, "1.25 eV": 13, "1.5 eV": 11, "2 eV": 13, "3 eV": 14, "5 eV": 12}, "colour_CIELAB": {"L*": 71, "a*": 0, "b*": -2, "C*": 2}, "sunlight_absorbed_by_an_opaque_piece_percent": 50, "daylight_through_a_10_nm_film_percent": 32, "width_of_hyperbolic_range_eV": 0.0, "absorption_of_a_small_sphere_in_water_um2_per_um3": {"400 to 700 nm": 13, "700 to 1350 nm": 9.2}, "mean_interband_ε2_from_800_to_2500_nm": 15}, "structure": {"origin_choice": 2, "cell": {"a": 4.147, "c": 14.554}, "sites": [["Y", "4a", 0, 0.75, 0.125], ["Ga", "8e", 0, 0.25, 0.2923]], "relaxed_in": "r²SCAN", "starting_structure": "a calculated one from the Alexandria database"}, "ground_state": {"method": "r²SCAN", "program": "dft", "energy_above_hull_meV_per_atom": 14, "magnetic_order": "none"}, "notes_on_the_results": {"notes": ["The free electrons' plasma energy is 4.72 eV (4.8 across c and 4.6 along c). The mean ε₁ first rises through zero at 1.40 eV, but with an ε₂ of 12 that is too damped to count as a plasmon. The lowest zero that is sharp, or has little loss, is the plasmon at 14.11 eV.", "Up to 8 eV, the mean ε₂ of the transitions between bands has a local peak of 16 at 3.6 eV. It is already over 1 at 0.3 eV, the lowest energy that is looked at, so no onset is given. A clear window, in which it stays under 1 just above the plasmon, is looked for only where the plasmon lies under 5 eV.", "At 633 nm, depending on the polarisation, it reflects 41% across c and 45% along c, a contrast of 4 points.", "Between 0.5 and 5 eV, a small sphere of it in water absorbs with its most prominent peak at 1.39 eV, where its cross-section for each volume is 12 μm² per μm³ and ε is −0.12 + 8.7i for the polarisation that absorbs most. By 5 eV that cross-section has risen further, to 46. The sphere's plasmon needs ε₁ near −3.5 and a small ε₂.", "From 3.93 eV to 4.08 eV, ε₁ is negative for one polarisation and positive for another. But to count as hyperbolic it has to be larger in size than ε₂ in both, and no such range is 0.05 eV wide. Within that stretch it comes nearest at 4.04 eV, where ε is −0.28 + 14i across c and 0.28 + 16i along c.", "The remaining notes are on the crystal's structure and ground state.", "The crystal lies 14 meV per atom above another structure of this formula, a measured one (COD 1523117) in space group P6/mmm."]}, "run_times": {"this_property": ["r²SCAN single point with independent-particle optics (6 atoms, 512 k-points, 85 bands, k·p interpolation between the k-points): 47 s on 4 vCPUs (AMD EPYC)."]}}